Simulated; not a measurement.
{"material": "amorphous SiO₂/largely crystalline HfO₂ with an oxide layer of 75% Th and 25% Ba", "family": "dipole layers between amorphous silica and largely crystalline hafnia", "design": {"dopant": "Th", "codopant": "Ba", "share": 25}, "added_cations_1e14_per_cm2": {"Ba": 1.81, "Th": 5.44}, "method": "Learned potentials made this structure. NEP89 quenched the two films, and PET-MAD relaxed them, and then, with every mass set to 25 u, melted the middle of the stack at 5000 K, held it at 3200 K for 4.5 ps, cooled it to 1400 K in 9 ps and then to 100 K, and relaxed it. r²SCAN at 500 eV (PAW, Γ point, dipole correction) then relaxed it for up to 12 steps, towards 0.12 eV/Å. Atoms tagged 0 stayed where the potentials put them, and those tagged 2 moved as one body. The undoped stacks' and crystalline oxides' values were calculated beforehand in the DFT code, with the same PAW files. A threshold shift is the vacuum step of a blank, which is the same stack with a layer of HfO₂, less this stack's.", "check_against_measurements": "This method missed its check: for six elements, differences between mean shifts were 0.32 V off, where 0.25 was allowed and predicting no change gives 0.44. That supports a large change's direction, and not its size. The other quantities are unchecked. No measured shift was compared for Ba. No measured shift was compared for Th.", "limits": "There is no silicon channel, gate metal or fixed charge, and the layer was put at the interface by hand. The potentials have no explicit long-range electrostatics. PET-MAD's energies favour large dipoles more than r²SCAN's do, so it probably exaggerates differences between layers. The slab's free faces can set its gap. The melt's height is fixed by an assumed volume for each oxide, which the added thickness mostly repeats.", "note": "This is one small glass. Its step scatters from glass to glass by 0.6 to 1.2 V, depending on the layer, so only the mean of many is a prediction. A state's shares are as the DFT code divides it among the atoms, and another division would give other shares.", "zero_of_the_shifts": "The blank only adds HfO₂ to HfO₂, which should shift nothing, yet its vacuum step lies 0.26 ± 0.05 V from that of the stack with no layer, for an unknown cause. So the zero of these shifts is unsure by about that much, and those from the blank were mostly more negative than the measured ones.", "threshold_shift_of_all_cells_V": {"mean": -0.793, "standard_error": 0.072, "cells": 128, "mean_from_the_stack_with_no_layer": -0.529}, "r2SCAN": {"vacuum_step_hafnia_less_silica_eV": -1.743, "slab_gap_eV": 4.347, "highest_filled_state_shares": {"O": 0.95, "Si": 0.04, "Hf": 0.0, "Th": 0.01, "Ba": 0.0}, "lowest_empty_state_shares": {"O": 0.48, "Si": 0.02, "Hf": 0.19, "Th": 0.28, "Ba": 0.03}, "threshold_shift_V": 0.199, "largest_force_left_eV_per_angstrom": 0.088, "dopants": {"Ba": {"effective_coordination_number": 5.46, "oxygen_bond_angstrom": 2.786, "share_of_its_oxygens_on_Si": 0.5, "share_of_its_oxygens_on_Hf": 0.4}, "Th": {"effective_coordination_number": 5.58, "oxygen_bond_angstrom": 2.331, "share_of_its_oxygens_on_Si": 0.37, "share_of_its_oxygens_on_Hf": 0.5}}, "Si_O_Si_bridges": 42, "oxygens_on_one_Si": 12, "O_O_bonds": 0}, "structure_from_the_learned_potentials": {"cell_angstrom": [10.5, 10.5, 30.0], "elements": "O Si Si Si O O O Si O O O O O O O Si O O Si Si O O Si O O Si O O Si O Si O Si O Si O O O Si O O O O O Si Si O O O Si O O O O Si O O Si O O O O O Si O Si O Si Si Si O O O O O Hf O Hf O O Hf Hf Hf Hf Hf O O O Hf O O O O Hf O Hf O O O O O O O O O O O O O Hf O Hf Hf O Hf Hf O O O O Hf Hf O O O Hf O O Hf O Hf Hf Hf O O O Hf O O O O Hf O O O O Th O O O Th O O O O Th Ba Th O O Th O O Ba Th O", "tags": "1110101001101010110001001000111010000111111011110110101010000101001110101111211111112121212222212212122212221221222111112111222111222211221221211111111111111111111111", "positions_angstrom": [[2.122, 8.432, 12.87], [6.084, 9.325, 10.443], [1.879, 6.94, 13.451], [6.634, 8.382, 7.543], [8.537, 3.181, 12.521], [3.826, 2.789, 8.858], [7.385, 9.934, 11.276], [9.465, 2.589, 8.31], [0.504, 2.255, 7.846], [9.446, 9.641, 13.017], [0.401, 6.801, 14.168], [0.215, 10.23, 7.804], [8.032, 7.676, 12.416], [9.564, 5.928, 6.123], [4.719, 10.128, 10.54], [0.152, 10.073, 6.169], [0.216, 3.991, 11.865], [9.659, 8.663, 10.537], [8.408, 1.641, 5.874], [4.251, 2.934, 7.318], [5.741, 6.997, 7.544], [6.857, 1.497, 13.538], [5.97, 5.375, 7.465], [7.142, 5.053, 6.402], [6.894, 5.534, 11.307], [5.689, 0.572, 6.136], [8.088, 7.968, 6.999], [10.138, 7.206, 8.433], [9.728, 2.778, 11.488], [2.129, 5.658, 12.481], [6.074, 4.422, 10.44], [8.391, 1.663, 7.508], [3.406, 3.282, 10.355], [6.766, 9.087, 8.985], [2.854, 0.858, 6.181], [1.548, 0.157, 5.509], [4.211, 0.313, 5.466], [1.283, 0.852, 9.996], [0.324, 7.731, 9.819], [6.472, 7.999, 19.058], [4.502, 4.466, 10.73], [1.357, 0.302, 13.774], [2.08, 4.232, 10.176], [4.683, 4.481, 7.019], [8.66, 9.044, 11.696], [6.594, 6.895, 12.101], [5.614, 4.924, 15.768], [9.323, 2.552, 9.943], [3.076, 2.492, 6.256], [6.967, 2.849, 12.621], [0.423, 6.327, 10.648], [6.43, 4.784, 8.901], [1.686, 8.566, 9.936], [9.149, 4.119, 7.914], [6.486, 5.264, 14.417], [2.651, 0.53, 7.792], [5.74, 7.891, 11.187], [9.586, 7.378, 6.9], [9.504, 0.503, 5.475], [8.792, 3.213, 5.475], [6.974, 1.133, 5.285], [3.281, 2.081, 11.415], [6.045, 9.573, 6.63], [7.762, 1.185, 14.915], [5.433, 1.809, 7.172], [8.686, 4.574, 6.42], [10.28, 1.372, 12.056], [10.312, 0.521, 13.425], [1.241, 5.086, 11.245], [1.196, 0.878, 8.425], [9.388, 1.263, 14.54], [10.424, 8.464, 6.003], [8.335, 5.183, 20.576], [3.281, 2.756, 19.043], [1.422, 3.106, 20.97], [10.145, 9.287, 20.523], [10.176, 1.348, 22.9], [3.294, 3.999, 20.579], [4.953, 7.998, 21.08], [6.251, 5.236, 18.767], [4.967, 1.523, 19.131], [10.048, 3.955, 20.559], [8.415, 1.336, 19.437], [6.685, 9.322, 20.617], [6.676, 5.126, 24.288], [8.458, 4.775, 17.331], [4.927, 9.078, 24.653], [4.967, 2.718, 20.95], [4.928, 7.71, 23.182], [3.005, 6.89, 14.662], [3.172, 3.876, 22.703], [6.676, 6.594, 22.894], [10.179, 3.876, 22.706], [10.176, 5.125, 24.291], [3.174, 1.347, 22.897], [6.679, 3.784, 17.198], [4.923, 3.829, 24.653], [1.429, 9.075, 24.654], [8.056, 5.554, 14.634], [10.175, 6.595, 22.898], [5.049, 0.062, 20.782], [1.428, 3.828, 24.665], [1.425, 1.018, 24.715], [8.426, 1.022, 24.714], [2.402, 4.202, 16.036], [8.422, 6.273, 24.712], [6.683, 3.874, 22.705], [4.927, 1.02, 24.707], [1.792, 7.074, 17.091], [4.926, 2.46, 23.182], [6.683, 9.124, 22.699], [3.251, 5.926, 16.349], [1.425, 7.71, 23.18], [1.425, 6.272, 24.712], [8.427, 7.712, 23.18], [1.471, 6.973, 19.127], [7.659, 2.454, 15.929], [8.38, 0.002, 20.903], [9.937, 2.709, 18.982], [1.332, 7.895, 21.015], [10.176, 10.372, 24.286], [3.285, 9.509, 20.591], [3.513, 0.173, 18.804], [6.158, 3.951, 13.487], [3.178, 6.596, 22.898], [6.678, 10.375, 24.284], [10.178, 9.124, 22.698], [8.401, 2.666, 21.079], [6.634, 4.132, 20.606], [8.437, 7.988, 20.953], [1.425, 2.463, 23.189], [8.428, 2.464, 23.187], [3.175, 10.371, 24.284], [8.431, 3.83, 24.664], [6.722, 0.147, 18.767], [4.706, 7.038, 17.314], [3.175, 5.124, 24.289], [6.68, 1.346, 22.895], [6.887, 2.77, 19.056], [4.928, 6.272, 24.715], [8.429, 9.078, 24.656], [4.801, 6.714, 19.409], [3.175, 9.123, 22.697], [3.232, 8.099, 19.206], [9.933, 0.129, 18.9], [7.711, 7.683, 16.677], [1.434, 1.372, 18.683], [3.014, 5.518, 19.238], [0.19, 5.442, 19.41], [1.774, 0.752, 16.612], [1.993, 9.248, 15.609], [10.245, 8.039, 18.887], [10.337, 9.11, 15.771], [6.499, 2.947, 11.061], [1.462, 10.458, 20.551], [8.44, 6.573, 18.728], [10.1, 4.01, 15.411], [8.945, 7.859, 14.823], [7.369, 10.207, 15.43], [4.172, 9.742, 15.805], [2.604, 10.209, 11.272], [5.948, 6.582, 13.563], [4.946, 5.27, 20.917], [3.707, 2.18, 15.18], [5.929, 9.077, 16.953], [5.207, 2.286, 17.233]]}, "structure_after_r2SCAN": {"cell_angstrom": [10.5, 10.5, 30.0], "elements": "O Si Si Si O O O Si O O O O O O O Si O O Si Si O O Si O O Si O O Si O Si O Si O Si O O O Si O O O O O Si Si O O O Si O O O O Si O O Si O O O O O Si O Si O Si Si Si O O O O O Hf O Hf O O Hf Hf Hf Hf Hf O O O Hf O O O O Hf O Hf O O O O O O O O O O O O O Hf O Hf Hf O Hf Hf O O O O Hf Hf O O O Hf O O Hf O Hf Hf Hf O O O Hf O O O O Hf O O O O Th O O O Th O O O O Th Ba Th O O Th O O Ba Th O", "tags": "1110101001101010110001001000111010000111111011110110101010000101001110101111211111112121212222212212122212221221222111112111222111222211221221211111111111111111111111", "positions_angstrom": [[2.141, 8.391, 12.996], [6.08, 9.353, 10.429], [1.961, 6.843, 13.452], [6.634, 8.382, 7.543], [8.602, 3.312, 12.498], [3.826, 2.789, 8.858], [7.372, 9.965, 11.272], [9.465, 2.589, 8.31], [0.504, 2.255, 7.846], [9.499, 9.621, 12.952], [0.476, 6.57, 14.122], [0.215, 10.23, 7.804], [7.994, 7.705, 12.418], [9.564, 5.928, 6.123], [4.724, 10.162, 10.517], [0.152, 10.073, 6.169], [0.357, 3.93, 11.885], [9.584, 8.61, 10.5], [8.408, 1.641, 5.874], [4.251, 2.934, 7.318], [5.741, 6.997, 7.544], [7.009, 1.517, 13.46], [5.97, 5.375, 7.465], [7.142, 5.053, 6.402], [6.905, 5.556, 11.286], [5.689, 0.572, 6.136], [8.088, 7.968, 6.999], [10.138, 7.206, 8.433], [9.772, 2.81, 11.475], [2.251, 5.679, 12.361], [6.095, 4.42, 10.435], [8.391, 1.663, 7.508], [3.418, 3.284, 10.349], [6.766, 9.087, 8.985], [2.854, 0.858, 6.181], [1.548, 0.157, 5.509], [4.211, 0.313, 5.466], [1.278, 0.846, 9.994], [0.288, 7.698, 9.838], [6.597, 8.093, 18.912], [4.529, 4.439, 10.756], [1.446, 0.33, 13.586], [2.113, 4.253, 10.105], [4.683, 4.481, 7.019], [8.634, 9.056, 11.671], [6.571, 6.911, 12.067], [5.609, 4.947, 15.71], [9.344, 2.6, 9.938], [3.076, 2.492, 6.256], [7.049, 2.888, 12.576], [0.375, 6.281, 10.654], [6.43, 4.784, 8.901], [1.64, 8.542, 10.014], [9.149, 4.119, 7.914], [6.459, 5.27, 14.341], [2.651, 0.53, 7.792], [5.728, 7.914, 11.16], [9.586, 7.378, 6.9], [9.504, 0.503, 5.475], [8.792, 3.213, 5.475], [6.974, 1.133, 5.285], [3.273, 2.09, 11.414], [6.045, 9.573, 6.63], [7.894, 1.234, 14.844], [5.433, 1.809, 7.172], [8.686, 4.574, 6.42], [10.199, 1.353, 12.002], [10.372, 0.497, 13.35], [1.286, 5.078, 11.2], [1.196, 0.878, 8.425], [9.523, 1.258, 14.507], [10.424, 8.464, 6.003], [8.449, 5.281, 20.405], [3.407, 2.833, 18.888], [1.547, 3.231, 20.808], [10.272, 9.401, 20.36], [10.291, 1.488, 22.733], [3.41, 4.105, 20.39], [5.077, 8.123, 20.92], [6.361, 5.328, 18.61], [5.092, 1.618, 18.976], [10.169, 4.053, 20.389], [8.546, 1.434, 19.277], [6.815, 9.443, 20.453], [6.791, 5.267, 24.122], [8.59, 4.87, 17.209], [5.043, 9.219, 24.486], [5.079, 2.846, 20.792], [5.043, 7.851, 23.016], [3.096, 6.742, 14.632], [3.287, 4.016, 22.536], [6.791, 6.735, 22.727], [10.295, 4.016, 22.539], [10.291, 5.265, 24.125], [3.289, 1.487, 22.731], [6.816, 3.862, 17.075], [5.038, 3.97, 24.487], [1.544, 9.216, 24.488], [8.028, 5.554, 14.541], [10.29, 6.735, 22.732], [5.174, 0.185, 20.634], [1.543, 3.969, 24.499], [1.54, 1.158, 24.548], [8.541, 1.162, 24.547], [2.452, 4.184, 16.042], [8.538, 6.414, 24.546], [6.798, 4.014, 22.539], [5.042, 1.16, 24.54], [1.896, 7.163, 16.971], [5.042, 2.601, 23.015], [6.799, 9.264, 22.533], [3.34, 5.883, 16.374], [1.54, 7.85, 23.013], [1.54, 6.412, 24.546], [8.542, 7.852, 23.014], [1.585, 7.079, 18.976], [7.808, 2.521, 15.833], [8.514, 0.126, 20.758], [10.077, 2.802, 18.814], [1.449, 8.012, 20.866], [10.291, 10.512, 24.119], [3.42, 9.622, 20.427], [3.662, 0.245, 18.615], [6.156, 3.924, 13.451], [3.293, 6.736, 22.731], [6.794, 10.516, 24.118], [10.293, 9.265, 22.532], [8.524, 2.777, 20.916], [6.744, 4.248, 20.448], [8.557, 8.112, 20.788], [1.54, 2.603, 23.022], [8.543, 2.605, 23.02], [3.29, 10.512, 24.118], [8.546, 3.97, 24.497], [6.858, 0.242, 18.637], [4.815, 7.181, 17.152], [3.29, 5.264, 24.123], [6.795, 1.486, 22.728], [7.006, 2.865, 18.915], [5.043, 6.412, 24.549], [8.545, 9.219, 24.489], [4.93, 6.833, 19.245], [3.29, 9.264, 22.531], [3.345, 8.183, 19.075], [10.059, 0.226, 18.739], [7.847, 7.767, 16.558], [1.561, 1.452, 18.483], [3.162, 5.593, 18.951], [0.326, 5.548, 19.279], [1.877, 0.811, 16.431], [2.157, 9.263, 15.455], [10.371, 8.141, 18.737], [10.497, 9.099, 15.479], [6.572, 2.953, 11.023], [1.597, 10.57, 20.359], [8.553, 6.68, 18.576], [10.213, 4.021, 15.259], [9.078, 7.761, 14.709], [7.464, 10.277, 15.358], [4.319, 9.858, 15.553], [2.609, 10.217, 11.265], [5.889, 6.574, 13.504], [5.038, 5.394, 20.748], [3.821, 2.236, 15.029], [6.015, 9.176, 16.794], [5.356, 2.339, 17.08]]}, "run_times": ["melt and quench of 2 cells with the learned potential PET-MAD, 64 runs (166 atoms): 2,287 to 4,981 s each on 4 vCPUs (AMD EPYC, Intel Xeon).", "r²SCAN relaxation, 128 runs (166 atoms): 161 to 1,592 s each on 16 vCPUs (AMD EPYC, Intel Xeon).", "HSE06 single point, 4 runs (166 atoms): 442 to 631 s each on 16 vCPUs (AMD EPYC)."]}